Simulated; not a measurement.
{"formula": "Ba3InGa2O8", "space_group": "C2/m", "property": "magnetic ground state among collinear orders", "method": {"name": "r²SCAN", "program": "dft", "known_error": "On insulators without a U in our tests, it told rightly whether a magnet has a net moment or is an antiferromagnet in 124 of 135, missed measured ordered moments by 0.4 μB on average, and gave an order to 9 of 22 that really have none. Its competing phases and elements may have used any of our builds. Put on one zero, their energies agreed within 0.13 meV per atom in nine of ten, but about one magnetic run in fifty ended in another state."}, "notes": ["The moments are spins alone, and a site's is that within a sphere whose radius is about 0.4 of its atom's shortest bond.", "A label such as O2 counts that element's sites, in the structure's order.", "Where the moments lie on non-metals, the gap in r²SCAN can be far narrower than a hybrid functional's."], "caution": "Some of these results are doubtful; see the notes after them.", "values": {"magnetic_order": "ferromagnetic", "kind_of_order_is_decided_in_this_method": false, "net_moment_μB_per_formula_unit": 1.0, "magnetisation_T": 0.053, "site_moments_μB": {"O2": 0.42}, "list_of_orders_from_another_structure_or_filling": [{"order": "parallel spins (0.3 μB on O)", "energy_meV_per_magnetic_atom": 0}, {"order": "spins opposed in 1/3 of the O–O pairs at 3.38 Å and none at 7.52 Å (0.3 μB on O)", "energy_meV_per_magnetic_atom": 4.5}, {"order": "spins opposed in 1/3 of the O–O pairs at 3.38 Å and all at 7.52 Å (0.3 μB on O)", "energy_meV_per_magnetic_atom": 4.6}, {"order": "spins opposed in none of the O–O pairs at 3.38 Å and all at 7.52 Å (0.3 μB on O)", "energy_meV_per_magnetic_atom": 4.6}]}, "structure": {"cell": {"a": 10.165, "b": 5.835, "c": 7.467, "beta": 93.72}, "sites": [["Ba", "2a", 0, 0, 0], ["Ba", "4i", 0.3334, 0, 0.3398], ["In", "2c", 0, 0, 0.5], ["Ga", "4i", 0.3388, 0, 0.7707], ["O", "4i", 0.1597, 0, 0.7173], ["O", "4i", 0.3868, 0, 0.0111], ["O", "8j", 0.0951, 0.2473, 0.3404]], "relaxed_in": "r²SCAN", "starting_structure": "a calculated one from the Alexandria database"}, "ground_state": {"method": "r²SCAN", "program": "dft", "energy_above_hull_meV_per_atom": 73}, "notes_on_the_results": {"notes": ["By their coarse meshes of k-points, the list's energies can be several meV off.", "The runs in the list of orders had another structure, spin state or filling of the orbitals than the ground state, so their energies don't measure the coupling of its spins.", "The crystal's relaxation began in space group P-3m1 with 14 atoms in the primitive cell, and didn't keep that symmetry.", "The magnetic order is undecided, since the lowest states are too close to rank with confidence. One of them has opposed spins and no net moment, and the values are for another.", "This is the lowest state found from nine collinear starts. The list's distances and energies, per magnetic atom, are from rougher runs with fewer k-points, on the structure to which parallel spins first relaxed. With the two compared states relaxed and with the full k-points, the best other state (spins opposed in 2/3 of the pairs at 3.38 Å and all at 7.52 Å) lies 0.2 meV per magnetic atom higher. The gap depends on the order: in r²SCAN and on the same k-points, another state, with opposed spins and no net moment, has a gap that is 0.09 eV wider. The list leaves out further states, from +5.5 up. The atoms that count as magnetic here are 1/4 of the O.", "Parallel spins gain 200 meV per magnetic atom by a distortion that changes the crystal's symmetry, to which an opposed order led, and the comparison allows for that."]}}